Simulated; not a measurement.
{"formula": "Tl3PbBr5", "space_group": "P2_12_12_1", "property": "band gap", "method": {"name": "HSE06, without phonons or spin–orbit coupling, but for the values that name the coupling", "program": "dft", "known_error": "In our tests on ten halides of Tl or Pb, HSE06 without spin–orbit coupling missed the measured gap by 0.3 eV on average, either way."}, "notes": ["HSE06's band edges were sought on its k-mesh, at points where the ground state's bands lie at or near their edges, and where its own levels pointed to a narrower gap. So a place that symmetry doesn't fix is usually taken from those bands, and is only rough.", "The change that spin–orbit coupling makes to the gap is from HSE06 made self-consistent with it.", "HSE06's band edges weren't searched for again with the coupling, so its gap with that may really be narrower.", "In our tests on five halides of Tl or Pb, HSE06's gap with the coupling was 0.4 to 1.0 eV narrower than the measured one.", "Coordinates of k are in the reciprocal axes of the conventional cell."], "caution": "The crystal's structure or ground state is in some doubt; see the notes after the results.", "values": {"band_gap_eV": 3.69, "gap_type": "direct", "valence_top_at": "near k = (0.36, 0.39, 0)", "conduction_bottom_at": "near k = (0.36, 0.39, 0)", "least_direct_gap_eV": 3.69, "band_gap_with_spin_orbit_eV": 3.12, "least_direct_gap_with_spin_orbit_eV": 3.12}, "structure": {"cell": {"a": 8.441, "b": 9.02, "c": 15.251}, "sites": [["Tl", "4a", 0.0618, 0.0926, 0.2878], ["Tl", "4a", 0.0811, 0.1694, 0.9782], ["Tl", "4a", 0.2204, 0.705, 0.054], ["Pb", "4a", 0.0723, 0.5394, 0.7948], ["Br", "4a", 0.0821, 0.9985, 0.521], ["Br", "4a", 0.0816, 0.8518, 0.8665], ["Br", "4a", 0.1031, 0.4445, 0.3897], ["Br", "4a", 0.2287, 0.2107, 0.7756], ["Br", "4a", 0.2381, 0.3416, 0.1505]], "relaxed_in": "r²SCAN+rVV10", "starting_structure": "a measured one from the Crystallography Open Database"}, "ground_state": {"method": "r²SCAN+rVV10", "program": "dft", "energy_above_hull_meV_per_atom": 0, "band_gap_eV": 3.27, "band_gap_with_spin_orbit_eV": 2.71, "magnetic_order": "none"}, "notes_on_the_results": {"notes": ["The remaining notes are on the crystal's structure and ground state.", "The ground state's band edges weren't searched for again with spin–orbit coupling, so its gap with that may be too wide."]}, "run_times": {"this_property": ["HSE06 single point with band energies, 2 runs (36 atoms, 4 k-points): 41 s (bands at 2 k-points) and 59 s (bands at 8 k-points) on 32 vCPUs.", "HSE06+SOC single point with band energies (36 atoms, 4 k-points, bands at 2 k-points): 3.9 min on 32 vCPUs (AMD EPYC).", "Together these used 2.9 vCPU-hours."]}}